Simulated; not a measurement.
{"formula": "CdZnSe2", "space_group": "Pmn2_1", "property": "point defect", "of": {"defect": "Zn on Cd's site"}, "method": {"name": "HSE06 supercell at one k-point, with the atoms held where r²SCAN+rVV10 left them after a search in PBEsol, and corrected for its size", "program": "VASP 6.6.1, with our DFT code for the band gap and the permittivities, and pydefect 0.10.1 for the correction", "known_error": "This sort of defect wasn't checked systematically, but donors' levels deeper than 0.1 eV were 0.3 eV from measured ones on average, and anion vacancies' 0.5 eV."}, "notes": ["Charges from +2 to −2 were calculated, in a supercell of 48 atoms whose images lie 9.9 Å apart. There, at one mean-value k-point, away from Γ, VASP relaxed 16 defect structures with PBEsol, and then, with r²SCAN+rVV10, the best at each charge that the defect held. A relaxation stops, often at its first step in the second functional, once it is predicted to gain under 4 meV more in the first or 8 meV in the second, and that gain is counted. One that runs out of steps may have up to 50 meV left. The size correction (after Kumagai and Oba) uses a static permittivity of 9.4 to 9.8 by axis.", "VASP then ran HSE06 on one of the defect's structures and on the perfect cell, with the atoms held. Those are the states that were stable in r²SCAN or might become so, and the hybrid hasn't tested any other charge. The valence-band top is the perfect cell's highest level, moved by r²SCAN's step from its k-point to the true top, and the gap of 1.8 eV is HSE06's by our DFT code.", "An electron that might trap itself beside it wasn't sought. Only the nearest neighbours are listed, so longer bonds may be left out.", "The remaining notes are on the crystal's structure and ground state.", "The gap in r²SCAN+rVV10 is typically 20 to 30% too narrow, by our tests."], "structure": {"cell": {"a": 4.119, "b": 7.26, "c": 6.751}, "sites": [["Cd", "2a", 0, 0.0935, 0], ["Zn", "2a", 0, 0.4228, 0.4973], ["Se", "2a", 0, 0.1042, 0.6106], ["Se", "2a", 0, 0.4351, 0.1325]], "relaxed_in": "r²SCAN+rVV10", "starting_structure": "a calculated one from the Alexandria database"}, "values": {"host_band_gap_eV": 1.85, "stable_charges": [0], "transition_levels": []}, "ground_state": {"method": "r²SCAN+rVV10", "program": "our DFT code", "energy_above_hull_meV_per_atom": 17, "magnetic_order": "none"}, "notes_on_the_results": {"notes": ["The defect is neutral at every Fermi level, with no level found in the gap. No positive state was found to be stable in the gap. No negative state was found to be stable in the gap.", "Counting from the valence-band top, the study from r²SCAN+rVV10's energies, in the same gap, has no level in the gap.", "At a charge of 0, it has 4 Se at 2.46 to 2.49 Å, where Cd had 4 Se at 2.63 Å.", "The remaining notes are on the crystal's structure and ground state.", "Another structure of this formula, one built by analogy in space group I-42d, lies 13 meV per atom below the crystal."]}, "run_times": {"this_property": ["Our DFT code, r²SCAN single point, 2 runs (8 atoms): 6 s (54 k-points) and 13 s (180 k-points) on 4 vCPUs (AMD EPYC).", "Our DFT code, r²SCAN single point with band energies, 3 runs (8 atoms): from 7 s (54 k-points, bands at 4 k-points) to 16 s (108 k-points, bands at 4 k-points) on 4 vCPUs (AMD EPYC), summing to 36 s.", "Our DFT code, HSE06 single point (8 atoms, 108 k-points): 83 s on 16 vCPUs (AMD EPYC).", "Our DFT code, r²SCAN DFPT Γ-point phonons, permittivity and Born charges with their ground state (8 atoms, 128 k-points, further k-points of its own for the field's response): 2.5 min on 16 vCPUs (AMD EPYC).", "pydefect, finite-size charge corrections, 14 runs: 2 s each on 4 vCPUs (AMD EPYC), summing to 28 s.", "Its runs, timed or not, include those on the perfect crystal, and the semilocal search for the defect's structures."]}}